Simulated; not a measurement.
{"formula": "PtSb2", "space_group": "Pa-3", "property": "the elastic constants, and the bulk, shear and Young's moduli", "method": {"name": "small strains, starting from the crystal as relaxed in r²SCAN+D4", "program": "our DFT code", "run_in": "r²SCAN+D4", "as_run": ["Our DFT code strained the relaxed crystal, in r²SCAN+D4."], "in_general": "The cell is strained slightly along each independent direction, its atoms are relaxed, and the elastic constants are read from the stresses, in the ground state's own method and magnetic order. The moduli are Hill's means for a dense polycrystal at 0 K. They say how a perfect crystal gives at first, and nothing of when it yields or breaks. Our DFT code, VASP or ABINIT gives the forces and stresses, and our own scripts fit the constants to them. Outside our DFT code they also relax the atoms, and they correct VASP's stress for its cutoff."}, "notes": ["Our DFT code strained the relaxed crystal, in r²SCAN+D4."], "values": {"bulk_modulus_in_GPa": 122, "shear_modulus_in_GPa": 72, "Young's_modulus_in_GPa": 181}, "structure": {"cell": {"a": 6.481}, "sites": [["Pt", "4a", 0, 0, 0], ["Sb", "8c", 0.3754, 0.3754, 0.3754]], "relaxed_in": "r²SCAN+D4", "starting_structure": "a measured one from the Crystallography Open Database"}, "notes_on_the_results": {"notes": ["Elastic constants in GPa (atoms relaxed under strains of about 2%): C₁₁ = 252, C₁₂ = 56.8, C₄₄ = 59.0.", "A polycrystal, by Hill's mean: bulk modulus 122 GPa, shear modulus 72.3 GPa, Young's modulus 181 GPa, Poisson's ratio 0.25.", "A scan of these strained cells with the program dftd4 found no sharp step in D4."]}, "run_times": {"this_calculation": ["Our DFT code, r²SCAN+D4 relaxation in a fixed cell for the elastic constants, 3 runs (12 atoms, 11×11×11 k-mesh): from 26 s (3 steps) to 6.3 min (4 steps) on 16 vCPUs, summing to 13 min.", "dftd4, D4 dispersion coefficients under strain (12 atoms): 2 s on 4 vCPUs (AMD EPYC).", "Together these used 3.4 vCPU-hours."]}}